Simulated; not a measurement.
{"molecule": "HfCl3(NEt2)", "what": "The cross section and rate for the ionisation of trichloro(diethylamido)hafnium by electrons, with its polarisability, in the gas", "formula": "C4H10Cl3HfN", "ligands": {"NEt2": "diethylamido"}, "about": "Each species is calculated as one molecule in vacuum, in its lowest form found. Molecules are chosen to fill series, and some have never been made.", "series": ["The ions of MCl3(NEt2), in the gas", "The ions of HfCl3X, in the gas", "The ions of HfClₙ(NEt2), in the gas", "The ions of HfCl₄₋ₙ(NEt2)ₙ, in the gas"], "method": {"structure": "The lowest form found of the neutral, a singlet, from starts that the learned potential OrbMol-v2 proposed. It was relaxed in ωB97X-D3(BJ), in PySCF.", "cross_section": "The binary-encounter-Bethe (BEB) model of Kim and Rudd (Phys. Rev. A 50, 3954), a formula with no fitted constant, on the binding and kinetic energies of Hartree–Fock orbitals from PySCF 2.15.1. Those are in def2-TZVP. The level with the largest share (99%) of the orbital that ωB97X-D3(BJ)'s ion lacks is moved to ωB97M-V's vertical ionisation energy, as is any that lies above that, and the others keep Hartree–Fock's energies, which are often too deep. The rates depend strongly on those levels, so they're rougher than the peak. It's the total over all the ions that a collision gives, but leaves out excitation followed by autoionisation. Orbitals of like energies are listed together. Atoms beyond Ne have that basis uncontracted, and SBKJC core potentials, after Huo and Kim (Chem. Phys. Lett. 319, 576). Ionisation from those cores is left out.", "on_G₀W₀'s_levels": "The same sum, on ωB97X-D3(BJ)'s orbitals in that basis, with their binding energies from PySCF's G₀W₀ (density-fitted, by analytic continuation), and with no level moved. Each estimates a band of the photoelectron spectrum, without spin–orbit coupling, though beyond about 20 eV a real band often breaks up into satellites. Levels that DFT puts deeper than 40 eV only keep DFT's energies, and are marked so. A level's make-up is Löwdin's, in the free atoms' orbitals.", "dipole_and_polarisability": "ωB97M-V without its VV10 term, in PySCF, with all electrons in x2c-TZVPPall and diffuse functions. The polarisability is the electronic part alone, from the dipole in small static fields."}, "checks_against_measurements": ["On 1 measured peak cross section of a transition metal's compound, BEB on Hartree–Fock's levels is off by 0.30 Å² (2.0%), but that is too few to judge. BEB on G₀W₀'s levels is off by 9.7%.", "The rates, and the cross sections away from the peak, aren't checked.", "On 23 measured first photoelectron bands of transition metals' compounds (mostly closed shells), G₀W₀ is off by a mean of 0.25 eV (2.6%) and at most 0.7 eV, which passes the limit of 5% that was set beforehand. Their deeper levels aren't checked.", "On 16 measured polarisabilities (of hydrides, halides, three metallocenes and OsO4), ωB97M-V is off by a mean of 0.31 Å³ (3.6%), which passes the limit of 6% that was set beforehand, as do its trends. It had no case like this one, so this counts as unchecked."], "vertical_ionisation_energy_eV": {"ωB97M-V": 8.96, "PBE0-D3(BJ)": 8.77, "r²SCAN-D4": 8.64, "B2GP-PLYP-D3(BJ)": 8.99}, "Hartree–Fock_orbitals_[binding_eV,kinetic_eV,electrons]": [[10.3, 40.8, 2, "moved to the ionisation energy"], [12.4, 23.4, 2], [12.4, 32.4, 2], [12.7, 23.3, 2], [12.7, 26.7, 2], [13.3, 23.4, 6], [13.9, 25.8, 4], [13.9, 30.5, 2], [14.2, 32.4, 2], [14.5, 27.3, 4], [15.0, 27.3, 2], [16.1, 28.6, 2], [16.1, 32.0, 4], [18.1, 27.9, 2], [18.5, 26.7, 2], [21.6, 37.6, 2], [24.1, 34.9, 2], [26.7, 39.4, 2], [28.5, 36.6, 2], [29.1, 15.7, 6], [32.9, 46.0, 2], [46.5, 42.9, 6], [83.1, 33.1, 2], [306.3, 435.9, 8], [423.4, 601.9, 2]], "BEB_cross_section_Å²": {"10 eV": 0.154, "12 eV": 0.455, "15 eV": 2.41, "20 eV": 8.13, "30 eV": 16.3, "50 eV": 23.1, "70 eV": 24.6, "100 eV": 24.0, "200 eV": 19.0, "500 eV": 11.1, "1000 eV": 6.73}, "its_peak": {"eV": 75, "Å²": 24.7}, "BEB_rate_coefficient_for_Maxwellian_electrons_m³_per_s": {"kT = 2 eV": {"value": 4.1e-16, "with_the_methods'_highest_and_lowest_ionisation_energies": [4.1e-16, 4.6e-16]}, "kT = 3 eV": {"value": 3.8e-15, "with_the_methods'_highest_and_lowest_ionisation_energies": [3.8e-15, 4e-15]}, "kT = 5 eV": {"value": 2.8e-14, "with_the_methods'_highest_and_lowest_ionisation_energies": [2.8e-14, 2.9e-14]}, "kT = 10 eV": {"value": 1.6e-13, "with_the_methods'_highest_and_lowest_ionisation_energies": [1.6e-13, 1.6e-13]}}, "on_G₀W₀'s_levels": {"G₀W₀_levels_[binding_eV,kinetic_eV,electrons,make-up]": [[9.3, 41.7, 2, "59% N 2p"], [11.5, 25.7, 2, "89% Cl 3p"], [11.5, 32.1, 2, "56% Cl 3p"], [11.9, 23.6, 2, "91% Cl 3p"], [11.9, 27.0, 2, "74% Cl 3p"], [12.3, 23.7, 6, "77% Cl 3p"], [12.8, 26.1, 4, "76% Cl 3p"], [13.1, 31.8, 4, "43% C 2p, 29% H 1s"], [13.5, 26.8, 2, "49% Cl 3p, 28% C 2p"], [13.6, 29.2, 2, "44% C 2p, 34% H 1s"], [14.1, 27.5, 2, "48% C 2p, 30% H 1s"], [15.0, 31.5, 6, "60% C 2p, 21% H 1s"], [16.6, 28.6, 2, "55% C 2p, 20% H 1s"], [17.0, 26.9, 2, "54% C 2p, 22% H 1s"], [19.4, 38.3, 2, "33% H 1s, 29% C 2p"], [21.5, 35.9, 2, "36% C 2s, 31% H 1s"], [23.4, 40.4, 2, "41% C 2s, 26% H 1s"], [24.4, 15.8, 6, "89% Cl 3s"], [24.9, 37.6, 2, "57% C 2s, 25% H 1s"], [27.9, 46.4, 2, "38% N 2s, 30% C 2s"], [42.2, 42.9, 6, "97% Hf 5p", "DFT's"], [74.4, 33.6, 2, "98% Hf 5s", "DFT's"], [280.4, 435.5, 8, "99% C 1s", "DFT's"], [392.4, 601.4, 2, "100% N 1s", "DFT's"]], "BEB_cross_section_Å²": {"10 eV": 0.0924, "12 eV": 0.493, "15 eV": 3.69, "20 eV": 10.4, "30 eV": 19.5, "50 eV": 26.7, "70 eV": 28.0, "100 eV": 27.1, "200 eV": 21.2, "500 eV": 12.3, "1000 eV": 7.4}, "its_peak": {"eV": 72, "Å²": 28.0}, "BEB_rate_coefficient_for_Maxwellian_electrons_m³_per_s": {"kT = 2 eV": 5.4e-16, "kT = 3 eV": 5e-15, "kT = 5 eV": 3.6e-14, "kT = 10 eV": 1.9e-13}, "agreement": "Its first level, at 9.29 eV, is 4% above ωB97M-V's vertical ionisation energy. Its peak is 14% above that on Hartree–Fock's levels, and its rate at kT = 3 eV is 32% above theirs."}, "in_ωB97M-V": {"dipole_moment_D": 3.73, "mean_polarisability_Å³": 20.7}, "atoms_in_ωB97X-D3(BJ)_Å": "Hf 0.000 0.000 0.000; Cl -1.993 0.049 -1.248; Cl 1.861 0.415 -1.380; Cl -0.093 1.471 1.815; C -0.848 -3.358 2.400; C 0.282 -2.379 2.092; N 0.208 -1.810 0.752; C 0.302 -2.728 -0.387; C 1.635 -3.461 -0.489; H -1.829 -2.883 2.245; H -0.797 -4.257 1.766; H -0.786 -3.691 3.448; H 1.260 -2.873 2.237; H 0.251 -1.541 2.805; H 0.157 -2.137 -1.320; H -0.545 -3.437 -0.383; H 1.786 -4.136 0.367; H 2.468 -2.741 -0.516; H 1.671 -4.070 -1.406", "run_times": ["ωB97X-D3(BJ) relaxations of a neutral species, with its vibrations, and its single points in four functionals and with spin–orbit coupling, and its ions at that structure, its Hartree–Fock orbitals and its dipole in small fields, in PySCF (19 atoms): 1,226 s on 16 vCPUs (Intel Xeon).", "ωB97X-D3(BJ) single points of a neutral and its cation, with the neutral's Hartree–Fock orbitals and G0W0 levels, in PySCF (19 atoms): 177 s on 16 vCPUs (AMD EPYC)."]}